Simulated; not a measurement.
{"formula": "NiPt5Ag2", "space_group": "I4/mmm", "property": "electric field gradients and quadrupole couplings", "method": {"name": "r²SCAN", "program": "our DFT code", "known_error": "These runs use our DFT code's usual PAW data, as the ground state did."}, "notes": ["The gradients are for atoms at rest. Vzz is the tensor's principal value of largest size. A coupling is the size of eQVzz/h, for the isotope's tabulated quadrupole moment Q (Stone, IAEA, INDC(NDS)-0833, 2021). A site's number counts its element's sites in the structure's order.", "Spin–orbit coupling is left out, which can move the gradients at and beside Pt. In our tests it moved some heavy elements' by next to nothing, and Bi's in Bi₂Se₃ by over half.", "The gradients are those of the magnetic state, whose order, uneven filling of the orbitals or slight distortion can give a site a gradient or an asymmetry that the structure's symmetry forbids. Where it makes a site's atoms differ, the largest is given. An NQR line leaves out the hyperfine field of that order, which would split it.", "The remaining notes are on the crystal's structure and ground state.", "r²SCAN can give a metal moments that are too large, or that the real one lacks, and can choose the wrong order."], "caution": "Some of these results are doubtful; see the notes after them.", "structure": {"cell": {"a": 3.901, "c": 16.03}, "sites": [["Ni", "2a", 0, 0, 0], ["Pt", "2b", 0, 0, 0.5], ["Pt", "8g", 0, 0.5, 0.1164], ["Ag", "4e", 0, 0, 0.2502]], "relaxed_in": "r²SCAN", "starting_structure": "a calculated one from the Alexandria database"}, "values": {"sites": {"Ni": {"Vzz_1e21_V_per_m2": 8.04, "asymmetry": 0.0, "isotope": "61Ni", "quadrupole_coupling_size_MHz": 31.5, "highest_NQR_line_MHz": 15.8}, "Pt1": {"Vzz_1e21_V_per_m2": -1.02, "asymmetry": 0.0, "Vzz_axis": "along c"}, "Pt2": {"Vzz_1e21_V_per_m2": -2.89, "asymmetry": 0.31, "Vzz_axis": "at right angles to c"}, "Ag": {"Vzz_1e21_V_per_m2": -2.66, "asymmetry": 0.0}}}, "ground_state": {"method": "r²SCAN", "program": "our DFT code", "energy_above_hull_meV_per_atom": 57, "magnetic_order": "ferromagnetic"}, "notes_on_the_results": {"notes": ["At Pt1, a coarser mesh of k-points changes the gradient by 9%.", "By Löwdin's projections in our DFT code, Pt1's d orbitals hold 8.93 electrons, and dxy + dx²−y² − (dxz + dyz)/2 − dz² is +0.13, with z along the axis of Vzz; Pt2's d orbitals hold 9.06 electrons, and dxy + dx²−y² − (dxz + dyz)/2 − dz² is +0.09, with z along the axis of Vzz. These counts move charge from anions to cations, so they compare only between sites with like neighbours, and to about 0.03 electron. A positive imbalance makes Vzz more positive, but uneven p orbitals, which aren't counted, often outweigh it.", "The gradient at Pt1 and Pt2 is what is left of large parts that cancel.", "The gradient at Ni is less sure than the known error says. In our repeats of gradients over 0.3 × 10²¹ V/m² that passed our other checks, our DFT code's and VASP's sizes differed by over a quarter at 17 of 48 sites of Ni, against 4% of the sites of most other elements.", "At Ni and Ag, a coarser mesh of k-points may change the gradient by up to a quarter, or by 0.04 × 10²¹ V/m² where it is small.", "We haven't compared a gradient at Pt1 and Pt2 with measurement, so the known error doesn't cover it."]}, "run_times": {"this_property": ["Our DFT code, r²SCAN single point with electric field gradients (8 atoms, 3,087 k-points, spin-polarised): 85 s on 16 vCPUs (Intel Xeon).", "Our DFT code, r²SCAN single point with electric field gradients on a coarser k-mesh as a check (8 atoms, 1,600 k-points, spin-polarised): 93 s on 4 vCPUs (Intel Xeon).", "Our DFT code, r²SCAN single point (8 atoms, 784 k-points, spin-polarised): 94 s on 4 vCPUs (AMD EPYC).", "Together these used 35 vCPU-minutes."]}}